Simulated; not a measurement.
{"property": "binding of a point defect to a dislocation", "host": "ZnS", "host_structure": "zinc-blende", "dislocation": "30° Shockley partial", "burgers_vector": "1/6⟨112⟩, 2.20 Å long", "line": "⟨110⟩", "glide_plane": "{111}", "core": "S core", "form": "glide set, unreconstructed", "defect": "Hg in place of Zn", "series": ["Substitutes for Zn, and its vacancy, at the 30° Shockley partial (S core) in ZnS, by defect", "Hg in place of Zn at the dislocations of ZnS, by dislocation"], "definition": "The defect's energy in the perfect crystal less that at its best place found at the core, each over the same cell without it, so that a positive value means attraction. The defect is defined by the atoms added and removed, and may take any shape. The main value has the Fermi level at the middle of each method's own gap, and on each side the charge that HSE06 makes stable there, among those found. The cores' own bands keep their filling.", "cell": "A periodic cell of 576 atoms, 15.2 Å long along the line, has two straight dislocations of opposite sign, joined by a ribbon of intrinsic stacking fault. Each lies 18 Å from the nearest other, and the cell was strained to cancel its mean stress, except along the line. The two cores are chemically unlike, and can carry opposite charges, which shifts each one's electrostatic potential. One dislocation takes the defect.", "method": "Plane-wave PAW DFT in our DFT code, at 0 K, with no vibrations or spin–orbit coupling. Every run has a cutoff of 330 eV (the middle of its fade, and below the program's default for many elements) and Gaussian smearing of 0.01 eV. r²SCAN relaxed the structures, at its own lattice. The values in HSE06 and a dielectric-dependent r²SCAN hybrid (18.4% exact exchange, which is 1/ε∞ in r²SCAN) are single points on those. Each supercell's energy follows our DFT code's search for lower electronic states, magnetic ones included. The reference is a perfect supercell of 576 atoms with the same length along the line. Forces are under 0.02 eV/Å, at the k-point (¼, ¼, ¼). Charged cells have Kumagai and Oba's correction, with r²SCAN's static permittivity (a mean of 8.5), and the two cells are aligned by the potential at the atoms farthest from the cores. A charge counts only where our own test finds its carriers bound to the defect, and not spread through the cell or along a core. A carrier that only a hybrid's own relaxation would trap is missed.", "search": "At the core the learned potential PET-MAD made 56 relaxations, from unlike sites and from random leaps. At each charge of the main search another learned potential relaxed 36 starts. DFT relaxed 10 structures: the lowest of those and some sites picked for their strain or bonding, and at other charges its own lowest. The perfect crystal was searched likewise, with 7 in DFT.", "known_errors": "This kind of calculation missed its small check against measurements. In Si, r²SCAN binds neutral O 44% and neutral B 90% more strongly than measured, and neutral Au 53% more weakly, though measurements average over sites. A weaker check of sites, mostly against images of nitride alloys, passed with 9 of 10: in eight cases in GaN, AlN and diamond (four from one experiment) r²SCAN puts the solute on the observed side of the core, as its size alone would, and in GaN it picks the dislocation that gathers more Al, but not the one that gathers more Mg. Binding energies in other hosts, and the charge levels, are unchecked. In 15 repeats, a cell with 1.8 times the atoms changed r²SCAN's binding by 0.025 eV (3%) on average, and by up to 0.08 eV (20%) for a charged dopant in GaAs. In 5, a longer line changed it by 0.016 eV (1%) on average. In 29 random cases, two searches from different seeds, one twice as wide and neither with exchanges of atoms, gave main values within 0.05 eV in 25. For a vacancy and an interstitial in SiC they differed by 0.6 and 0.7 eV (19 and 66%). In 6 cases the energy at some charge differed by over 0.1 eV, so the other charges and the levels are less sure. On 67 bindings in 14 semiconductors, r²SCAN in VASP differed by 0.024 eV (2%) on average, and at most by 0.18 eV (43%), for Cu in InP. That leaves out five in which VASP ended in another spin state, and those in which it gave no value. In 58 tests of r²SCAN, PBEsol and RPBE on small cells, these settings gave forces within 0.5% of those at 600 eV with the default cores.", "charge": {"at_the_core": 0, "in_the_perfect_crystal": 0}, "binding_energy_eV": {"r²SCAN": 0.26, "HSE06": 0.24, "dielectric-dependent r²SCAN hybrid": 0.25}, "by_charge": {"+2": {"r²SCAN at the core": "not calculated", "r²SCAN in the perfect crystal": "leaves holes in a band"}, "+1": {"r²SCAN at the core": "4 S at 2.41–2.89 Å, 1.0 μB, but not stable while the clean core is neutral, so the core itself may hold these carriers", "r²SCAN in the perfect crystal": "not calculated"}, "0": {"r²SCAN at the core": "4 S at 2.40–2.97 Å, 0.0 μB", "r²SCAN in the perfect crystal": "4 S at 2.52 Å, 0.0 μB", "binding_eV": {"r²SCAN": 0.26, "HSE06": 0.24}}, "−1": {"r²SCAN at the core": "not calculated", "r²SCAN in the perfect crystal": "leaves electrons in a band"}, "−2": {"r²SCAN at the core": "changes the other dislocation's bonds, probably by passing carriers to it", "r²SCAN in the perfect crystal": "3 S + 3 Zn at 2.75–2.78 Å, 0.0 μB, and metastable, as freeing carriers to a band gains 1.03 eV"}}, "charge_levels": {"about": "Transitions between the charges that count, in eV above the perfect crystal's valence edge, so with no shallow, hydrogen-like ones. HSE06 has only the charges that r²SCAN makes stable, or nearly so, in or near its gap, at the core or in the crystal. The core's are given only within the window in which the clean core stays neutral, as judged by the clean array's bands and by opening or forming a bond to trap two carriers, with like trials of one.", "r²SCAN": {"crystal's_gap": 2.71, "in_the_perfect_crystal": "none found", "window": [0.99, 2.47], "at_the_core": "none found", "binding_eV_with_the_Fermi_level_at_the_window's_ends": [0.26, 0.26]}, "HSE06": {"crystal's_gap": 3.38, "in_the_perfect_crystal": "none found", "window": [1.42, 3.14], "at_the_core": "none found", "binding_eV_with_the_Fermi_level_at_the_window's_ends": [0.24, 0.24]}}, "by_place": {"about": "r²SCAN's binding at each unlike place that it relaxed, with the charge 0 there and in the perfect crystal.", "columns": ["x from the core's middle (Å)", "y", "the clean site's volume (% over the crystal's)", "nearest atoms", "binding (eV)"], "rows": [[-1.2, 0.5, 0.0, "4 S at 2.40–2.97 Å", 0.26], [-2.4, 3.5, 1.0, "4 S at 2.51–2.70 Å", 0.25], [0.9, 3.5, 4.2, "4 S at 2.52–2.65 Å", 0.23], [0.4, -2.2, -1.7, "4 S at 2.42–2.66 Å", 0.01], [9.3, -8.6, 0.0, "4 S at 2.52–2.53 Å", 0.0, "between the dislocations"]]}, "structures_in_r²SCAN": {"about": "Of the main states. Atoms are given in Å from the guest, with z along the line, and at the core y normal to {111}. The crystal's nearest neighbours are 2.33 Å apart. A Löwdin charge depends on its basis, and suits only a comparison of the two places.", "clean_core": {"period_ang": 3.81, "in_7.62_ang_of_line": {"rings_of_3_4_5_or_7_atoms": {}, "atoms_without_their_four_usual_neighbours": {"S bonded to 3 Zn": 2}}, "shortest_and_longest_bonds_ang": {"Zn–S": [2.24, 2.51]}, "least_and_greatest_bond_angle_deg": [86, 135]}, "at_the_core": {"ang_from_the_core's_middle": 1.3, "side": "away from the extra half-plane (stretched)", "clean_site's_Voronoi_volume_percent_over_the_crystal's": 0.0, "clean_site's_neighbours": {"S": 4}, "nearest_atoms": "4 S at 2.40–2.97 Å", "ang_off_its_site": 0.42, "host_atoms_that_moved_over_0.3_bonds": 0, "Lowdin_charge_e": 1.13, "moment_added_to_the_cell_muB": 0.0, "atoms": ["Hg 0.00 0.00 0.00", "S 1.62 -0.80 -1.58", "S -1.67 -0.64 1.69", "S -0.05 2.64 0.00", "S -1.60 -0.65 -2.42", "S 1.53 -0.73 2.49", "Zn 1.64 -2.97 -0.95", "Zn -1.63 -2.93 1.30", "Zn -0.26 0.11 3.62", "S -0.57 -3.73 -0.65", "Zn 3.64 0.13 -1.33", "Zn 2.19 3.24 0.20", "Zn -1.20 3.23 -1.96", "Zn -1.20 3.28 1.88", "Zn -3.75 0.23 1.51", "Zn -0.29 0.08 -4.14"]}, "in_the_perfect_crystal": {"nearest_atoms": "4 S at 2.52 Å", "ang_off_its_site": 0.0, "host_atoms_that_moved_over_0.3_bonds": 0, "Lowdin_charge_e": 1.16, "moment_added_to_the_cell_muB": 0.0, "relaxation_volume_from_the_cell's_pressure_ang3": 11.1, "atoms": ["Hg 0.00 0.00 0.00", "S 1.19 -0.84 -2.05", "S 1.19 -0.84 2.05", "S -2.38 -0.84 0.00", "S 0.00 2.52 0.00", "Zn 0.00 0.00 -3.85", "Zn 0.00 0.00 3.86", "Zn -3.35 0.00 -1.93", "Zn -2.23 -3.16 0.00", "Zn -1.11 3.16 -1.93", "Zn -3.35 0.00 1.93", "Zn -1.11 3.16 1.93", "Zn 2.24 3.15 0.00", "Zn 1.12 -3.16 -1.93", "Zn 3.35 0.00 -1.93", "Zn 1.12 -3.16 1.93", "Zn 3.35 0.00 1.93"]}}, "run_times": ["r²SCAN relaxation of the host alone in the dipole's cell, with a search for lower electronic states, in our DFT code (576 atoms): 43 s on one H100.", "a search of a defect's sites and shapes, with the learned potential PET-MAD, 2 runs (576 atoms): 208 to 384 s each on 16 vCPUs (AMD EPYC 9755).", "r²SCAN relaxation of the defect in the dipole's cell, with a search for lower electronic states, in our DFT code, 10 runs (576 atoms): 39 to 309 s each on one H100.", "relaxations with a learned potential, and not DFT, 8 runs (576 atoms): 2 to 10 s each on one shared H100.", "r²SCAN relaxation of the host after the guest has left, in the dipole's cell, with a search for lower electronic states, in our DFT code, 3 runs (576 atoms): 44 to 46 s each on one H100.", "HSE06 single point of the defect in the dipole's cell, with a search for lower electronic states, in our DFT code, 3 runs (576 atoms): 89 to 97 s each on one H100.", "HSE06 single point of the host alone in the dipole's cell, with a search for lower electronic states, in our DFT code (576 atoms): 93 s on one H100.", "r²SCAN relaxation of carriers that the clean core traps, in the dipole's cell, with a search for lower electronic states, in our DFT code, 7 runs (576 atoms): 48 to 412 s each on one H100.", "HSE06 single point of carriers that the clean core traps, in the dipole's cell, with a search for lower electronic states, in our DFT code, 3 runs (576 atoms): 89 to 92 s each on one H100.", "dielectric-dependent r²SCAN hybrid single point of the defect in the dipole's cell, with a search for lower electronic states, in our DFT code (576 atoms): 125 s on one H100.", "dielectric-dependent r²SCAN hybrid single point of the host alone in the dipole's cell, with a search for lower electronic states, in our DFT code (576 atoms): 127 s on one H100.", "r²SCAN relaxation of the host alone in the perfect supercell, with a search for lower electronic states, in our DFT code (576 atoms): 36 s on one H100.", "r²SCAN relaxation of the defect in the perfect supercell, with a search for lower electronic states, in our DFT code, 7 runs (576 atoms): 40 to 79 s each on one H100.", "HSE06 single point of the defect in the perfect supercell, with a search for lower electronic states, in our DFT code, 2 runs (576 atoms): 88 to 94 s each on one H100.", "HSE06 single point of the host alone in the perfect supercell, with a search for lower electronic states, in our DFT code (576 atoms): 92 s on one H100.", "dielectric-dependent r²SCAN hybrid single point of the defect in the perfect supercell, with a search for lower electronic states, in our DFT code (576 atoms): 127 s on one H100.", "dielectric-dependent r²SCAN hybrid single point of the host alone in the perfect supercell, with a search for lower electronic states, in our DFT code (576 atoms): 130 s on one H100."]}